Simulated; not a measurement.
{"formula": "CaMg4In5", "space_group": "P4/mmm", "property": "relaxed structure and formation energy", "method": {"name": "r²SCAN", "program": "dft", "known_error": "On alloys and other crystals with few anions or none in our tests, it missed measured formation enthalpies by 0.05 eV per atom and volumes by 1.5% on average. Its competing phases and elements may have used any of our builds. Put on one zero, their energies agreed within 0.13 meV per atom in nine of ten, but about one magnetic run in fifty ended in another state."}, "notes": ["A learned potential took the relaxation's first steps, and DFT finished it. No distortion of lower symmetry was looked for, except any that an order of spins or orbitals brings, so the crystal may be unstable against one.", "The hull is built from a list of measured and predicted phases of these elements, in the same method. Most of those were relaxed by a learned potential and then loosely by DFT, which in a few left the potential's cell as it was.", "The states at the Fermi level are averaged over about 0.1 eV.", "A label such as Mg1 counts that element's sites, in the structure's order.", "The formation energy is relative to fcc Ca, hcp Mg and tetragonal In.", "Our list of phases has no other structure of this formula, so none was compared."], "caution": "Some of these results are doubtful; see the notes after them.", "values": {"formation_energy_eV_per_atom": -0.212, "energy_above_hull_meV_per_atom": 59, "cohesive_energy_eV_per_atom": 2.3, "band_gap_eV": 0.0, "states_at_fermi_level_per_eV_per_atom": 0.35, "unenhanced_sommerfeld_coefficient_mJ_per_K2_per_mol_of_atoms": 0.83, "density_g_per_cm3": 4.94, "volume_Å3_per_atom": 23.93, "magnetic_order": "none", "dimensions_of_bonding": 3, "is_polar": false, "nearest_neighbours_Å": {"Mg–In": 3.09, "Ca–In": 3.35}, "neighbours": {"Ca": "8 In at 3.35 Å, 2 Mg at 3.63 Å and 4 Ca at 3.76 Å", "Mg1": "8 In (4 at 3.09 and 4 at 3.10 Å), 1 Mg at 3.23 Å and 1 Ca at 3.63 Å", "Mg2": "8 In at 3.11 Å and 2 Mg at 3.23 and 3.24 Å", "In1": "8 Mg at 3.11 Å and 2 In at 3.24 Å", "In2": "4 Mg at 3.09 Å, 1 In at 3.18 Å and 4 Ca at 3.35 Å", "In3": "8 Mg (4 at 3.10 and 4 at 3.11 Å) and 2 In at 3.18 and 3.24 Å"}, "lowest_mixture_of_other_formulas": [{"formula": "MgIn", "space_group": "P4/mmm", "share_of_atoms": 0.4, "formation_energy_eV_per_atom": -0.136, "structure_is_from": "the Materials Project"}, {"formula": "CaIn2", "space_group": "P6_3/mmc", "share_of_atoms": 0.3, "formation_energy_eV_per_atom": -0.594, "structure_is_from": "the Materials Project"}, {"formula": "Mg2In", "space_group": "P-62m", "share_of_atoms": 0.3, "formation_energy_eV_per_atom": -0.13, "structure_is_from": "the Materials Project"}], "energy_above_that_mixture_meV_per_atom": 59}, "structure": {"cell": {"a": 3.758, "c": 16.945}, "sites": [["Ca", "1a", 0, 0, 0], ["Mg", "2g", 0, 0, 0.214], ["Mg", "2g", 0, 0, 0.4044], ["In", "1d", 0.5, 0.5, 0.5], ["In", "2h", 0.5, 0.5, 0.1208], ["In", "2h", 0.5, 0.5, 0.3087]], "relaxed_in": "r²SCAN", "before_relaxation": {"source": "a calculated one from the Alexandria database", "space_group": "P4/mmm", "cell": {"a": 3.662, "c": 18.265}, "sites": [["Ca", "1a", 0, 0, 0], ["Mg", "2g", 0, 0, 0.21], ["Mg", "2g", 0, 0, 0.4024], ["In", "1d", 0.5, 0.5, 0.5], ["In", "2h", 0.5, 0.5, 0.1168], ["In", "2h", 0.5, 0.5, 0.3061]]}}, "notes_on_the_results": {"notes": ["In a separate calculation of its elastic constants at 0 K, a strain lowered the structure's energy, so it came out mechanically unstable. These values are for it undistorted.", "No moments survive from a start with parallel spins."]}, "run_times": {"relaxation_and_ground_state": ["The learned potential PET-MAD, first guess at the structure, which DFT may not use (10 atoms): 16 s on 4 vCPUs (AMD EPYC).", "r²SCAN single point, 4 runs (10 atoms): from 10 s (128 k-points, light settings) to 18 s (507 k-points) on 4 vCPUs (AMD EPYC), summing to 59 s.", "r²SCAN relaxation, 2 runs (10 atoms): 10 s (196 k-points, 5 steps) and 18 s (507 k-points, 6 steps) on 16 vCPUs (AMD EPYC).", "r²SCAN single point with band energies (10 atoms, 256 k-points, bands at 124 k-points): 10 s on 16 vCPUs (AMD EPYC).", "Together these used 15 vCPU-minutes."]}}